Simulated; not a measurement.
{"formula": "InSbSe", "space_group": "Pm", "property": "electric field gradients and quadrupole couplings", "method": {"name": "r²SCAN+rVV10", "program": "dft", "known_error": "In our tests on 74 crystals, 83 quadrupole couplings of various elements lay typically 10% from the measured ones, and within 25% four times in five, though small ones can be far off."}, "notes": ["The gradients are for atoms at rest. Vzz is the tensor's principal value of largest size. A coupling is the size of eQVzz/h, for the isotope's tabulated quadrupole moment Q (Stone, IAEA, INDC(NDS)-0833, 2021). A site's number counts its element's sites in the structure's order.", "Spin–orbit coupling is left out, which can move the gradients at and beside In and Sb. In our tests it moved some heavy elements' by next to nothing, and Bi's in Bi₂Se₃ by over half.", "The remaining notes are on the crystal's structure and ground state.", "Without spin–orbit coupling, a narrow gap in r²SCAN+rVV10 of a compound of Sb, Te, Hg or Tl can be too wide as well as too narrow."], "caution": "Some of these results are doubtful; see the notes after them.", "structure": {"cell": {"a": 6.799, "b": 4.073, "c": 7.56, "beta": 106.9}, "sites": [["In", "1a", 0, 0, 0], ["In", "1b", 0.4662, 0.5, 0.0224], ["Sb", "1a", 0.2001, 0, 0.3854], ["Sb", "1b", 0.4986, 0.5, 0.401], ["Se", "1a", 0.5966, 0, 0.8639], ["Se", "1b", 0.0806, 0.5, 0.8069]], "relaxed_in": "r²SCAN+rVV10", "starting_structure": "a calculated one from the Alexandria database"}, "values": {"sites": {"In1": {"Vzz_1e21_V_per_m2": -10.7, "asymmetry": 0.12, "isotope": "115In", "quadrupole_coupling_size_MHz": 199, "highest_NQR_line_MHz": 33.2}, "In2": {"Vzz_1e21_V_per_m2": -11.1, "asymmetry": 0.04, "isotope": "115In", "quadrupole_coupling_size_MHz": 207, "highest_NQR_line_MHz": 34.5}, "Sb1": {"Vzz_1e21_V_per_m2": -16.2, "asymmetry": 0.26, "Vzz_axis": "at 43° to its shortest bond (to In)", "isotope": "121Sb", "quadrupole_coupling_size_MHz": 212, "highest_NQR_line_MHz": 62.8}, "Sb2": {"Vzz_1e21_V_per_m2": -16.6, "asymmetry": 0.3, "Vzz_axis": "at 37° to its shortest bond (to In)", "isotope": "121Sb", "quadrupole_coupling_size_MHz": 217, "highest_NQR_line_MHz": 64.1}, "Se1": {"Vzz_1e21_V_per_m2": -9.49, "asymmetry": 0.0}, "Se2": {"Vzz_1e21_V_per_m2": 3.93, "asymmetry": 1.0}}}, "ground_state": {"method": "r²SCAN+rVV10", "program": "dft", "energy_above_hull_meV_per_atom": 28, "magnetic_order": "none"}, "notes_on_the_results": {"notes": ["By Löwdin's projections, Sb1's p orbital along the axis of Vzz holds 1.24 electrons, and the two across it 0.98 each on average; Sb2's p orbital along the axis of Vzz holds 1.24 electrons, and the two across it 0.98 each on average. These counts move charge from anions to cations, so they compare only between sites with like neighbours, and to about 0.03 electron. They can explain a change of tens of percent in a gradient, but no smaller one.", "Where the asymmetry is near 1, Vzz's sign and axis say little."]}, "run_times": {"this_property": ["r²SCAN+rVV10 single point with electric field gradients (6 atoms, 200 k-points): 14 s on 4 vCPUs (AMD EPYC).", "r²SCAN+rVV10 single point (6 atoms, 200 k-points): 18 s on 4 vCPUs (AMD EPYC).", "Together these used 2.1 vCPU-minutes."]}}